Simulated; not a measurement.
{"film": "amorphous Ga–Zn oxide (Ga:Zn = 5:1)", "defect": "one added H", "series": "Added H atoms in amorphous Ga–Zn oxide (Ga:Zn = 5:1), from site to site", "method": "Plane-wave PAW DFT in our DFT code, at the one k-point (¼, ¼, ¼) and at the film's own fixed lattice. r²SCAN found the structures, with the middle of a smooth cutoff at 330 eV in the searches and then at 540 eV. HSE06, DD-PBE0 and HISS are single points at those structures, at 510 eV. DD-PBE0 has 1/ε∞ = 0.309 of exact exchange, by the film's calculated ε∞, and HISS is a double range-separated hybrid. An even number of electrons was relaxed without spin, and then tested for a lower magnetic state in r²SCAN, but in the hybrids only at saddles with a narrow gap. \"HSE06, relaxed\" is no single point, but has each structure converged again in HSE06. At each charge DFT relaxed starting structures about the site, and for a full shell that stayed there a learned potential proposed more. The lowest form at the site was taken, which needn't be the lowest in the cell. Where hops were searched, it then settled, step by step, into any lower minimum that it reaches with its electrons kept, either over less than 0.2 eV or, if that minimum is no hop away, by a way no higher than its lowest hop. Values are for the settled form unless they say otherwise. H was searched throughout one sphere, of radius 3.5 Å about an O, so its forms lie at different places. At +1 it's a hydroxyl. At −1 it was searched as H⁻ on metal, and separately as a hydroxyl beside two electrons that metals trap within 4.2 Å of the H, and a level takes the lower of those in each method unless it says otherwise. That second search mostly began by drawing two metals together as the O between them made way. It had no learned potential, hops or settling, so how fast its form arises is unknown, and charge 0 wasn't started from it. A hop moves an O or H by over 1.5 Å to another site, or changes what an H is bonded to. It keeps any trapped electrons at every minimum and saddle on its way, and in r²SCAN has a barrier back of at least 0.15 eV. Its barrier is r²SCAN's highest saddle over the start, with no zero-point energy or correction for images. Where it has several, those within 0.1 eV of that one were tested too, and some lower ones, as where its prefactor is large. Its rate adds the waiting time over any of them that lengthens the wait by a quarter or more in some method. An untested one may still be the slowest. A rate is along that one way, and counts no time in any minimum but the start. A hop's end may fall further. A single hop may be undone, so these aren't the activation energies of diffusion. Climbing-image nudged elastic bands (NEBs) ran towards the likeliest neighbouring minima. A saddle was sought at each hump, and any that converged was relaxed down both sides, until saddles, or NEBs with no hump, joined the two ends, or a few rounds had run. The lowest hops found are given, with each sort of end in turn. Rates are from harmonic transition-state theory with quantum modes and no thermal expansion, times Skodje and Truhlar's tunnelling factor for a parabolic barrier. A prefactor is one saddle's rate divided by exp(−barrier/kT), so it includes the zero-point energy, which the barrier leaves out. Every method's rate has r²SCAN's prefactor, in which any other mode within 15 cm⁻¹ of zero counts as 15. The modes are the whole cell's, at the lower cutoff. Structures and charges are r²SCAN's. In, Ga and Zn count as bonded to O within 2.65, 2.35 and 2.5 Å, and to H within 2.45, 2.2 and 2.25. A bond to O is broken or made if it passes that by 0.15 Å on both sides. Coordinates are in Å from the O, the vacant site, the H or the middle of two H.", "film's_making": "The film is modelled by 8 cubic, periodic and stoichiometric cells of 174 atoms, with no surface and no hydrogen of their own. A learned potential cooled each from a melt, at 10 K/ps from 1,900 to 700 K, at no pressure. r²SCAN relaxed the cells to zero pressure, though a cube keeps a shear stress of about 1 GPa, and aged them: it put a vacancy (neutral, and +2) or a proton at each O, or a hydride beside each metal atom, relaxed, undid that and relaxed again, and kept any form that was over 0.04 eV lower with no O–O or metal–metal bond. A wider search can still find lower ones. A sputtered or ALD film isn't made so, and its structure may differ.", "known_errors": "At 34 sites r²SCAN's search was repeated with twice the effort and another seed. Of their 50 lowest barriers, 37 stayed within 0.05 eV. The rest moved by a median of 24%, and three several-fold, mostly as the defect began in another form. At the full cutoff and with opposite finite differences, 12 hops' r²SCAN prefactors moved by 0.08 of a decade (root mean square; 20%), but the harmonic approximation itself wasn't tested. Converged again in cells eight times as large, in r²SCAN at the lower cutoff, 61 barriers moved by 0.10 eV (root mean square; 12% of their mean), and most where the defect rearranges the film widely. Nine more had saddles whose filled level lay over r²SCAN's conduction edge or within 0.3 eV of it, and at least four of those ionised. Even with their electrons kept at the defect, the nine fell by 25% on average (17% in HSE06 at those structures), and two by over 75%. At the same structures, 31 r²SCAN barriers differed in VASP by 0.05 eV (root mean square; 6%). Against the RPA at the same structures, 36 barriers of defects with H were on average 12% lower in r²SCAN, and 7 to 8% in HSE06 and DD-PBE0, while HISS's scattered by 12%. For 24 of bare vacancies, the root mean square difference was 5% in HSE06 and DD-PBE0, 10% in r²SCAN and 14% in HISS. ", "lab_check": "We found no measurement of single hops in a film, or of H⁻'s, so only H⁺'s long-range diffusion was tested. For H⁺ in crystalline In₂O₃, HSE06's diffusivity at 450 °C was 6 times the measured one, within our bar of 30 times, but its activation energy was 44% (0.21 eV) too high, which misses our bar of 25%. In amorphous InGaZnO₄, HSE06's diffusivity (a geometric mean of eight cells) was off from four measured ones by a factor of 12 (from the logarithms' root mean square), within the bar of 30, being about 12 times too low at 100 °C and 19 times too high at 400. Its activation energy was 54% (0.44 eV) over the slope through those four, which misses the bar of 25%, and the other methods' were 46 to 68% over. The search was widened after the first comparison, in which HSE06 had a factor of 14 and 61%. The four are from one study, by way of a later paper's figure, of films rich in H whose ratio we took to be 1:1:1, and don't lie on one line: deuterium's slope up to 200 °C is 0.89 eV, and H's from 300 °C is 1.29. In crystalline ZnO, where we set no bar as measured slopes disagree, HSE06's diffusivity at 300 °C was about 85 times two measured ones, which traps may lower. Models of films' anneals and transistors' drift that were built on like calculations have missed their tests against measurements.", "cell": {"atoms": "Ga60 Zn12 O102", "side_Å": 12.78, "film's_density_g/cm³": 5.2}, "site": "cell 4, site 130, an O that was chosen at random, apart from its cell's others", "charges": [{"charge": "+1", "start": {"hydrogen_is": "a hydroxyl", "hydrogen": [{"nearest_O_Å": 0.972, "next_O_Å": 2.25, "between_those_O_Å": 3.08, "nearest_O's_metals": "Ga at 1.93 Å (5 O), Ga at 1.94 Å (4 O)", "Bader_charge_e": 0.61}]}, "search": "19 relaxations at neighbouring places, 65 NEBs and 78 saddles, after pooling with another search in this cell", "hops": [{"hop": "the proton moves to another O", "saddles_on_the_way": 1, "H_moves_Å": [1.38], "film's_change": {"furthest_move": "O by 0.65 Å", "move_over_0.5_Å": "2 O", "bonds_made": "1 Ga–O"}, "saddle": {"its_unstable_mode_moves_most": "H", "hydrogen": [{"nearest_O_Å": 1.231, "next_O_Å": 1.3, "between_those_O_Å": 2.52, "nearest_O's_metals": "Ga at 1.95 Å (5 O), Ga at 1.98 Å (4 O), Zn at 2.09 Å (5 O)", "Bader_charge_e": 0.62}], "atoms_within_3.5_Å_of_the_moving_H_xyz": "H 0.00 0.00 0.00; O 0.49 1.06 0.40; O -0.53 -1.17 -0.22; O -1.54 0.00 1.82; Ga -1.17 1.71 1.27; O -0.07 1.14 -2.25; Ga 0.85 2.33 -1.04; Ga 0.74 -2.57 -0.36; Zn 2.24 0.54 1.42; Ga -0.29 -1.25 2.39; Ga -2.39 -1.54 0.04; O 3.03 -0.40 -0.08; O 1.53 -1.77 -2.08; O -2.47 1.94 0.04; O 0.53 -2.70 1.65; O 1.09 -0.18 3.03; Zn 2.76 0.02 -1.94", "imaginary_wavenumber_cm⁻¹": 1157}, "end": {"hydrogen_is": "a hydroxyl", "hydrogen": [{"nearest_O_Å": 0.984, "next_O_Å": 2.06, "between_those_O_Å": 2.96, "nearest_O's_metals": "Ga at 1.99 Å (5 O), Ga at 2.07 Å (4 O), Zn at 2.18 Å (5 O)", "Bader_charge_e": 0.61}]}, "end_over_the_start_eV": {"r²SCAN": 0.36, "HSE06": 0.36, "DD-PBE0": 0.36, "HISS": 0.42, "HSE06, relaxed": 0.36}, "barrier_eV": {"r²SCAN": 0.74, "HSE06": 0.79, "DD-PBE0": 0.84, "HISS": 0.93, "HSE06, relaxed": 0.79}, "barrier's_range_across_methods": {"eV": 0.19, "percent_of_their_mean": 23}, "repeats": [{"method": "Exact exchange with RPA correlation in our DFT code, on r²SCAN's orbitals, with a screening cutoff of 200 eV and at the same k-point and structures. The program warns of so coarse a mesh, but in one InGaZnO₄ cell a 2×2×2 one moved a level and two barriers by under 0.01 eV (about 1% of a barrier).", "barrier_eV": 0.84}], "zero-point_change_eV": -0.14, "rates": {"100 °C": {"prefactor_THz": 3300.0, "log10_of_the_rate_per_second": {"r²SCAN": 5.5, "HSE06": 4.9, "DD-PBE0": 4.2, "HISS": 3.0, "HSE06, relaxed": 4.9}, "range_in_decades": 2.5, "H's_rate_over_D's": 6.1}, "250 °C": {"prefactor_THz": 660.0, "log10_of_the_rate_per_second": {"r²SCAN": 7.7, "HSE06": 7.2, "DD-PBE0": 6.7, "HISS": 5.9, "HSE06, relaxed": 7.2}, "range_in_decades": 1.8, "H's_rate_over_D's": 3.4}, "400 °C": {"prefactor_THz": 310.0, "log10_of_the_rate_per_second": {"r²SCAN": 8.9, "HSE06": 8.6, "DD-PBE0": 8.2, "HISS": 7.5, "HSE06, relaxed": 8.6}, "range_in_decades": 1.4, "H's_rate_over_D's": 2.6}}}, {"hop": "the proton moves to another O", "saddles_on_the_way": 3, "H_moves_Å": [3.68], "film's_change": {"furthest_move": "O by 0.71 Å", "move_over_0.5_Å": "3 O and 1 Ga", "bonds_broken": "1 Ga–O", "bonds_made": "3 Ga–O"}, "saddle": {"its_unstable_mode_moves_most": "H", "hydrogen": [{"nearest_O_Å": 1.217, "next_O_Å": 1.22, "between_those_O_Å": 2.32, "nearest_O's_metals": "Ga at 1.81 Å (4 O), Ga at 1.95 Å (5 O)", "Bader_charge_e": 0.63}], "atoms_within_3.5_Å_of_the_moving_H_xyz": "H 0.00 0.00 0.00; O -0.06 0.97 -0.73; O 0.61 -0.52 0.91; Ga 1.49 1.22 0.43; O -1.85 0.18 1.44; Ga -0.72 -1.39 2.00; Ga -0.38 -2.72 -0.77; O 1.42 -2.41 -0.69; O -1.39 -1.78 -1.97; Ga -0.07 2.67 -1.35; Ga 1.92 -2.00 1.17; O 3.06 0.55 -0.25; O -1.21 -2.77 0.89; O 1.57 1.88 2.14; Ga -3.32 0.49 0.44; O 1.77 2.73 -1.07", "imaginary_wavenumber_cm⁻¹": 1053}, "end": {"hydrogen_is": "a hydroxyl", "hydrogen": [{"nearest_O_Å": 0.993, "next_O_Å": 1.66, "between_those_O_Å": 2.64, "nearest_O's_metals": "Ga at 1.85 Å (4 O), Ga at 1.95 Å (5 O)", "Bader_charge_e": 0.64}]}, "end_over_the_start_eV": {"r²SCAN": -0.1, "HSE06": -0.08, "DD-PBE0": -0.07, "HISS": 0.02, "HSE06, relaxed": -0.08}, "barrier_eV": {"r²SCAN": 0.93, "HSE06": 0.95, "DD-PBE0": 0.97, "HISS": 1.09, "HSE06, relaxed": 0.96}, "barrier's_range_across_methods": {"eV": 0.15, "percent_of_their_mean": 16}, "zero-point_change_eV": -0.16, "other_saddles_that_slow_it": [{"over_r²SCAN's_highest_eV": {"r²SCAN": -0.1, "HSE06": -0.12, "DD-PBE0": -0.15, "HISS": -0.21}, "imaginary_wavenumber_cm⁻¹": 114, "zero-point_change_eV": -0.01, "prefactor_THz": {"100 °C": 5.8, "250 °C": 5.1, "400 °C": 4.7}}], "rates": {"100 °C": {"prefactor_THz": 5200.0, "log10_of_the_rate_per_second": {"r²SCAN": 1.5, "HSE06": 1.6, "DD-PBE0": 1.6, "HISS": 0.7, "HSE06, relaxed": 1.5}, "range_in_decades": 0.9, "H's_rate_over_D's": 1.2}, "250 °C": {"prefactor_THz": 1600.0, "log10_of_the_rate_per_second": {"r²SCAN": 4.7, "HSE06": 4.7, "DD-PBE0": 4.7, "HISS": 4.2, "HSE06, relaxed": 4.7}, "range_in_decades": 0.6, "H's_rate_over_D's": 1.2}, "400 °C": {"prefactor_THz": 890.0, "log10_of_the_rate_per_second": {"r²SCAN": 6.4, "HSE06": 6.5, "DD-PBE0": 6.5, "HISS": 6.0, "HSE06, relaxed": 6.4}, "range_in_decades": 0.4, "H's_rate_over_D's": 1.2}}, "notes": ["Its rates, and H's over D's (in r²SCAN), count the other saddle given too, while the barrier and the prefactor beside them are those of r²SCAN's highest alone. A height over it is from single points at both saddles, as the search left them, with spin tested only at a narrow gap. Relaxed HSE06 takes HSE06's."]}, {"hop": "the proton moves to another O", "saddles_on_the_way": 3, "H_moves_Å": [2.67], "film's_change": {"furthest_move": "Ga by 1.24 Å", "move_over_0.5_Å": "2 Ga, 4 O and 1 Zn", "bonds_broken": "6 Ga–O and 3 Zn–O", "bonds_made": "5 Ga–O and 1 Zn–O"}, "saddle": {"its_unstable_mode_moves_most": "H", "hydrogen": [{"nearest_O_Å": 1.084, "next_O_Å": 1.42, "between_those_O_Å": 2.46, "nearest_O's_metals": "Ga at 1.86 Å (4 O), Ga at 2.08 Å (5 O), Ga at 2.28 Å (5 O)", "Bader_charge_e": 0.62}], "atoms_within_3.5_Å_of_the_moving_H_xyz": "H 0.00 0.00 0.00; O -0.17 0.35 -1.01; O 0.52 0.00 1.32; Ga 1.64 0.18 -1.42; Ga -0.55 2.27 0.15; O -1.91 1.10 0.93; Ga -1.16 -0.11 2.09; Ga 2.04 -1.08 1.48; Ga -0.82 -1.01 -2.45; O -1.83 -1.68 1.27; O 2.90 -0.24 -0.16; O 1.15 -2.60 0.86; O 1.24 2.71 -0.20; O 1.04 -1.28 -2.55; O -2.36 -1.43 -1.56; Ga -3.13 -1.21 0.12; Zn -0.61 -3.24 1.08", "imaginary_wavenumber_cm⁻¹": 191}, "end": {"hydrogen_is": "a hydroxyl", "hydrogen": [{"nearest_O_Å": 0.987, "next_O_Å": 1.68, "between_those_O_Å": 2.62, "nearest_O's_metals": "Ga at 1.86 Å (4 O), Ga at 2.01 Å (5 O)", "Bader_charge_e": 0.63}]}, "end_over_the_start_eV": {"r²SCAN": 0.72, "HSE06": 0.72, "DD-PBE0": 0.73, "HISS": 0.73, "HSE06, relaxed": 0.73}, "barrier_eV": {"r²SCAN": 0.97, "HSE06": 1.04, "DD-PBE0": 1.09, "HISS": 1.16, "HSE06, relaxed": 1.04}, "barrier's_range_across_methods": {"eV": 0.19, "percent_of_their_mean": 18}, "zero-point_change_eV": -0.1, "rates": {"100 °C": {"prefactor_THz": 870.0, "log10_of_the_rate_per_second": {"r²SCAN": 1.8, "HSE06": 0.9, "DD-PBE0": 0.2, "HISS": -0.7, "HSE06, relaxed": 0.9}, "range_in_decades": 2.5, "H's_rate_over_D's": 2.0}, "250 °C": {"prefactor_THz": 430.0, "log10_of_the_rate_per_second": {"r²SCAN": 5.3, "HSE06": 4.7, "DD-PBE0": 4.1, "HISS": 3.5, "HSE06, relaxed": 4.6}, "range_in_decades": 1.8, "H's_rate_over_D's": 1.7}, "400 °C": {"prefactor_THz": 290.0, "log10_of_the_rate_per_second": {"r²SCAN": 7.2, "HSE06": 6.7, "DD-PBE0": 6.3, "HISS": 5.8, "HSE06, relaxed": 6.7}, "range_in_decades": 1.4, "H's_rate_over_D's": 1.5}}}]}, {"charge": "−1", "start": {"hydrogen_is": "H on metal", "hydrogen": [{"nearest_O_Å": 2.345, "its_metals": "Ga at 1.56 Å (3 O)", "Bader_charge_e": -0.4}]}, "search": "22 relaxations at neighbouring places, 21 NEBs and 24 saddles", "ionising": "It can give electrons to the conduction band, as it becomes a hydroxyl. In r²SCAN the lowest such way found has its top 1.34 eV over the start. That is only an upper bound, and has no rate, since the band lies well over its true edge at this k-point.", "hops": [{"hop": "H moves among the metals", "saddles_on_the_way": 2, "H_moves_Å": [3.66], "film's_change": {"furthest_move": "O by 0.91 Å", "move_over_0.5_Å": "5 O and 1 Ga", "bonds_broken": "4 Ga–O", "bonds_made": "5 Ga–O"}, "saddle": {"its_unstable_mode_moves_most": "H", "hydrogen": [{"nearest_O_Å": 2.42, "its_metals": "Ga at 1.59 Å (5 O)", "Bader_charge_e": -0.41}], "atoms_within_3.5_Å_of_the_moving_H_xyz": "H 0.00 0.00 0.00; Ga 0.32 1.56 -0.01; O -0.99 1.50 1.62; Ga 2.34 -0.57 0.41; O 2.16 0.78 -0.84; O 1.14 -1.77 1.28; O 0.05 1.56 -2.17; Zn -2.94 -0.63 0.10; O -2.74 1.18 -0.51; Ga -1.77 1.35 -2.09; Ga 1.52 0.49 -2.62; O -0.80 3.07 -0.32; O -2.20 -2.27 -0.83; O 1.62 2.74 0.90; O 0.57 -0.99 -3.25; Ga -2.27 2.50 0.70; Ga 0.45 -1.69 3.02; O -0.58 -0.26 3.44", "imaginary_wavenumber_cm⁻¹": 146}, "end": {"hydrogen_is": "H on metal", "hydrogen": [{"nearest_O_Å": 2.35, "its_metals": "Ga at 1.68 Å (4 O), Ga at 1.90 Å (4 O)", "Bader_charge_e": -0.49}]}, "end_over_the_start_eV": {"r²SCAN": 0.26, "HSE06": 0.34, "DD-PBE0": 0.43, "HISS": 0.59, "HSE06, relaxed": 0.34}, "barrier_eV": {"r²SCAN": 0.81, "HSE06": 0.82, "DD-PBE0": 0.86, "HISS": 0.92, "HSE06, relaxed": 0.82}, "barrier's_range_across_methods": {"eV": 0.11, "percent_of_their_mean": 13}, "repeats": [{"method": "Exact exchange with RPA correlation in our DFT code, on r²SCAN's orbitals, with a screening cutoff of 200 eV and at the same k-point and structures. The program warns of so coarse a mesh, but in one InGaZnO₄ cell a 2×2×2 one moved a level and two barriers by under 0.01 eV (about 1% of a barrier).", "barrier_eV": 0.86}], "zero-point_change_eV": -0.07, "rates": {"100 °C": {"prefactor_THz": 450.0, "log10_of_the_rate_per_second": {"r²SCAN": 3.7, "HSE06": 3.6, "DD-PBE0": 3.1, "HISS": 2.2, "HSE06, relaxed": 3.5}, "range_in_decades": 1.5, "H's_rate_over_D's": 1.2}, "250 °C": {"prefactor_THz": 370.0, "log10_of_the_rate_per_second": {"r²SCAN": 6.8, "HSE06": 6.7, "DD-PBE0": 6.3, "HISS": 5.7, "HSE06, relaxed": 6.6}, "range_in_decades": 1.1, "H's_rate_over_D's": 1.1}, "400 °C": {"prefactor_THz": 330.0, "log10_of_the_rate_per_second": {"r²SCAN": 8.5, "HSE06": 8.4, "DD-PBE0": 8.1, "HISS": 7.6, "HSE06, relaxed": 8.4}, "range_in_decades": 0.8, "H's_rate_over_D's": 1.1}}}, {"hop": "H moves among the metals", "saddles_on_the_way": 2, "H_moves_Å": [3.75], "film's_change": {"furthest_move": "O by 1.30 Å", "move_over_0.5_Å": "7 O and 2 Ga", "bonds_broken": "5 Ga–O and 1 Zn–O", "bonds_made": "4 Ga–O"}, "saddle": {"its_unstable_mode_moves_most": "Ga", "hydrogen": [{"nearest_O_Å": 2.355, "its_metals": "Ga at 1.76 Å (4 O), Ga at 1.84 Å (5 O)", "Bader_charge_e": -0.5}], "moving_O's_metals": "Ga at 1.91 Å (5 O), Ga at 1.95 Å (4 O), Ga at 2.00 Å (5 O), Zn at 2.46 Å (6 O)", "atoms_within_3.5_Å_of_the_moving_O_xyz": "O 0.00 0.00 0.00; Ga -1.60 0.86 0.60; Ga 0.06 -1.69 0.98; Ga -0.72 -0.84 -1.67; H -1.00 -2.10 -0.36; Zn 0.86 2.30 -0.09; O -2.21 0.25 -1.17; O -0.38 1.93 1.66; O 1.10 -0.80 2.34; O 1.14 -1.50 -1.94; Ga 2.39 -0.12 -1.56; O 1.90 1.62 -1.60; Ga 0.82 1.01 2.78; O 2.22 1.66 1.57; O 1.20 -3.09 0.47; O -2.75 0.27 2.01; O 0.10 0.30 -3.43; O 3.44 -0.38 -0.09", "imaginary_wavenumber_cm⁻¹": 70}, "end": {"hydrogen_is": "H on metal", "hydrogen": [{"nearest_O_Å": 2.446, "its_metals": "Ga at 1.57 Å (4 O)", "Bader_charge_e": -0.43}]}, "end_over_the_start_eV": {"r²SCAN": 0.32, "HSE06": 0.3, "DD-PBE0": 0.31, "HISS": 0.29, "HSE06, relaxed": 0.3}, "barrier_eV": {"r²SCAN": 0.83, "HSE06": 0.84, "DD-PBE0": 0.88, "HISS": 0.97, "HSE06, relaxed": 0.84}, "barrier's_range_across_methods": {"eV": 0.14, "percent_of_their_mean": 16}, "zero-point_change_eV": -0.05, "rates": {"100 °C": {"prefactor_THz": 52.0, "log10_of_the_rate_per_second": {"r²SCAN": 2.6, "HSE06": 2.4, "DD-PBE0": 1.8, "HISS": 0.7, "HSE06, relaxed": 2.4}, "range_in_decades": 1.9, "H's_rate_over_D's": 1.1}, "250 °C": {"prefactor_THz": 43.0, "log10_of_the_rate_per_second": {"r²SCAN": 5.7, "HSE06": 5.6, "DD-PBE0": 5.2, "HISS": 4.3, "HSE06, relaxed": 5.5}, "range_in_decades": 1.4, "H's_rate_over_D's": 1.1}, "400 °C": {"prefactor_THz": 40.0, "log10_of_the_rate_per_second": {"r²SCAN": 7.4, "HSE06": 7.3, "DD-PBE0": 7.0, "HISS": 6.4, "HSE06, relaxed": 7.3}, "range_in_decades": 1.1, "H's_rate_over_D's": 1.1}}}]}], "note_on_the_runs": "A run of rough relaxations has up to four, with the time of all and the steps of the longest.", "run_times": ["rough r²SCAN relaxations of a search, in our DFT code, 13 runs (175 atoms): 88 to 1,661 s each on 4 vCPUs (AMD EPYC, Intel Xeon).", "rough r²SCAN bands, with their saddles and descents, in our DFT code, 62 runs (175 atoms): 198 to 6,520 s each on 4 vCPUs (AMD EPYC, Intel Xeon).", "a rough r²SCAN saddle and its descents, in our DFT code, 2 runs (175 atoms): 274 to 315 s each on 4 vCPUs (AMD EPYC, AMD EPYC 9755).", "rough r²SCAN bands, with their saddles and descents, in our DFT code, 24 runs (175 atoms): 163 to 1,967 s each on 8 vCPUs (AMD EPYC, AMD EPYC 9755, Intel Xeon).", "r²SCAN saddle search and single point, in our DFT code, 6 runs (175 atoms): 223 to 704 s each on 8 vCPUs (AMD EPYC, AMD EPYC 9755, Intel Xeon).", "single points in HSE06, DD-PBE0, HISS, with the search for lower states, in our DFT code, 10 runs (175 atoms): 37 to 69 s each on one H100.", "HSE06 saddle search and single point, in our DFT code, 5 runs (175 atoms): 26 to 38 s each on one H100.", "r²SCAN relaxation and single point, in our DFT code, 5 runs (175 atoms): 159 to 550 s each on 8 vCPUs (AMD EPYC, AMD EPYC 9755, Intel Xeon).", "HSE06 relaxation and single point, in our DFT code, 5 runs (175 atoms): 20 to 33 s each on one H100.", "the whole cell's rough r²SCAN force constants, by finite differences, in our DFT code, 9 runs (175 atoms): 172 to 211 s each on one H100.", "single point with r²SCAN, then the RPA, in our DFT code, 4 runs (175 atoms): 83 to 92 s each on one H100.", "single points in r²SCAN, HSE06, DD-PBE0, HISS, with the search for lower states, in our DFT code, 4 runs (175 atoms): 41 to 65 s each on one H100."]}